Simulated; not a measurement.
{"material": "I4/mcm Ta₂Si(101) on P2₁3 PdGa(100)", "family": "joints between two conductors", "design": {"substrate": "PdGa", "film": "Ta2Si", "fit": 1}, "method": "One abrupt interface between two stoichiometric slabs in vacuum, at 0 K, with the film strained to the substrate. Indices are on the axes of each space group's standard setting. Each crystal was relaxed beforehand in r²SCAN+rVV10 in VASP. The learned potential PET-MAD ranked its faces and endings, and with D3 chose the arrangement, and but for magnetic metals and some other magnets set the film's thinning and inner displacements and each slab's far face, which DFT holds as they are. r²SCAN+rVV10 in our DFT code (PAW, 480 eV, dipole correction) relaxed up to 6 Å on each side of the interface, and the same atoms of each slab alone, for up to three pairs of endings. The values are those of the pair with the highest work of separation less the cost of its two cuts, which is the potential's less what the bare slabs gain in DFT.", "check_against_measurements": {"summary": "The works were compared with published values for 30 pairs. The 6 pairs of solid elements, whose values rest on estimated surface energies, were 0.27 J/m² off (root mean square), but the 24 of a metal on a carbide, nitride or boride, mostly measured as liquid drops and then raised by 28% (the median by which the solid metals' calculated surface energies exceed their liquids' measured surface tensions), were 1.3 J/m² too high on average, and their differences hardly beat predicting none (1.15 against 1.26 J/m²). The work functions of 41 faces, nearly all of elements, were 0.31 eV off, and 0.11 eV too low on average. Works between other compounds, and the distance, are unchecked. About a fifth of the library was added after this comparison: most of its magnets, ordered alloys and semimetals, every crystal of over 24 atoms, and those with Pr, Nd or a noble gas.", "properties": {"work of separation": {"bar": "missed, with an error in a change of 1.18 J/m², against a bar of 0.45 and 1.44 for predicting no change", "least_change_taken_as_resolved": "1.45 J/m²"}, "contact potential": {"bar": "missed, with an error in a change of 0.41 eV, against a bar of 0.30 and 0.82 for predicting no change", "least_change_taken_as_resolved": "0.45 eV"}}}, "warnings": ["Nothing tests how far the two crystals would react in time, or whether this interface could be grown. Other faces, endings or oxygen contents can give very different values."], "caution": "Some of these results are doubtful; see the notes after them.", "substrate": {"formula": "PdGa", "space_group": "P2_13", "lattice_lengths_A": [4.889, 4.889, 4.889], "face": "(100)", "cells_in_the_ending": 1, "outer_planes_before_relaxing": "PdGa, PdGa at 1.0 Å, PdGa at 2.5 Å", "on_the_relaxed_bare_face": "each element's outermost atom lies at a depth of 0.0 Å for Ga and 0.0 Å for Pd", "bare_work_function_eV": 4.56}, "film": {"formula": "Ta2Si", "space_group": "I4/mcm", "lattice_lengths_A": [6.152, 6.152, 5.042], "face": "(101)", "cells_in_the_ending": 1, "outer_planes_before_relaxing": "Ta, Si at 0.3 Å, Ta at 0.7 Å, Ta at 1.9 Å", "on_the_relaxed_bare_face": "each element's outermost atom lies at a depth of 0.0 Å for Si and 0.1 Å for Ta", "note": "The lattice lengths are the unstrained crystal's, and the bare levels the strained film's.", "bare_work_function_eV": 4.04}, "fit": "4 cells of Ta₂Si(101) on 4 of PdGa(100), with [1-1-1] along [010], in 95.6 Å² and 152 atoms; the film is strained by +0.5% and −2.8% in the plane and +0.9% along its normal", "values": {"work_of_separation_J_per_m2": 3.27, "shortest_distance_across_A": 2.33, "contact_potential_eV": -0.52}, "standard_errors": {}, "definitions": {"work_of_separation_J_per_m2": "The energy to part the interface into two relaxed slabs, with the film still strained.", "shortest_distance_across_A": "The shortest distance between an atom of the substrate and one of the film.", "contact_potential_eV": "The film's work function less the substrate's, on the bare faces that join."}, "search": ["the learned potential PET-MAD, with D3's dispersion, relaxed 32 placings, and has a work of separation of 3.59 J/m² for this one", "PdGa ends, before relaxing and in one cell of its face, in PdGa, PdGa at 1.0 Å, PdGa at 2.5 Å", "Ta₂Si ends, before relaxing and in one cell of its face, in Ta, Si at 0.3 Å, Ta at 0.7 Å, Ta at 1.9 Å"], "other_endings": [], "bonding": "shortest distance across 2.33 Å (Si–Pd, the film's atom first); contacts within 1.17 times their covalent radii and 0.7 Å of both atoms' shortest: Si–Pd 5.2 per nm² at 2.33–2.58 Å, Si–Ga 4.2 per nm² at 2.52–2.67 Å, Ta–Ga 16.7 per nm² at 2.66–3.10 Å, Ta–Pd 22.0 per nm² at 2.71–3.30 Å", "structure": {"cell_A": [[4.889, 0.0, 0.0], [0.0, 19.558, 0.0], [0.0, 0.0, 35.84]], "symbols": "Pd Ga Ga Pd Pd Ga Ga Pd Pd Ga Ga Pd Pd Ga Ga Pd Pd Ga Ga Pd Pd Ga Ga Pd Pd Ga Ga Pd Pd Ga Ga Pd Pd Ga Ga Pd Pd Ga Ga Pd Pd Ga Ga Pd Pd Ga Ga Pd Pd Ga Ga Pd Pd Ga Ga Pd Pd Ga Ga Pd Pd Ga Ga Pd Pd Ga Ga Pd Pd Ga Ga Pd Pd Ga Ga Pd Pd Ga Ga Pd Ta Si Ta Ta Si Ta Ta Si Ta Ta Si Ta Ta Si Ta Ta Si Ta Ta Si Ta Ta Si Ta Ta Si Ta Ta Si Ta Ta Si Ta Ta Si Ta Ta Si Ta Ta Si Ta Ta Si Ta Ta Si Ta Ta Si Ta Ta Si Ta Ta Si Ta Ta Si Ta Ta Si Ta Ta Si Ta Ta Si Ta Ta Si Ta", "substrate_atoms": 80, "positions_from_the_learned_potential_A": [[0.78, 4.26, 6.74], [1.67, 1.85, 6.68], [3.24, 4.17, 7.37], [4.15, 1.75, 7.58], [1.73, 0.76, 9.08], [0.75, 3.23, 9.07], [4.11, 0.78, 9.95], [3.15, 3.18, 10.02], [0.7, 4.19, 11.42], [1.68, 1.68, 11.49], [3.19, 4.15, 12.36], [4.19, 1.73, 12.43], [1.84, 0.69, 13.87], [0.84, 3.16, 13.95], [4.35, 0.82, 14.85], [3.22, 3.25, 14.75], [0.68, 4.36, 16.23], [1.26, 2.45, 17.92], [3.17, 4.33, 17.08], [3.71, 1.87, 17.12], [0.78, 9.15, 6.74], [1.67, 6.74, 6.68], [3.24, 9.06, 7.37], [4.15, 6.64, 7.58], [1.73, 5.65, 9.08], [0.75, 8.12, 9.07], [4.11, 5.67, 9.95], [3.15, 8.07, 10.02], [0.7, 9.08, 11.42], [1.68, 6.57, 11.49], [3.18, 9.04, 12.39], [4.16, 6.65, 12.4], [1.72, 5.66, 13.86], [0.75, 8.1, 13.9], [4.12, 5.73, 14.78], [3.14, 8.04, 14.85], [0.67, 9.21, 16.19], [1.88, 6.7, 16.68], [3.02, 9.29, 17.01], [4.58, 7.21, 17.81], [0.78, 14.04, 6.74], [1.67, 11.63, 6.68], [3.24, 13.95, 7.37], [4.15, 11.53, 7.58], [1.73, 10.54, 9.08], [0.75, 13.01, 9.07], [4.11, 10.56, 9.95], [3.15, 12.96, 10.02], [0.7, 13.97, 11.42], [1.68, 11.46, 11.49], [3.15, 13.87, 12.4], [4.14, 11.52, 12.43], [1.67, 10.51, 13.85], [0.58, 12.96, 14.01], [4.02, 10.64, 14.86], [2.86, 12.87, 15.0], [0.17, 13.97, 16.41], [1.15, 11.64, 16.81], [2.43, 14.87, 16.52], [3.56, 12.14, 17.8], [0.78, 18.93, 6.74], [1.67, 16.52, 6.68], [3.24, 18.84, 7.37], [4.15, 16.42, 7.58], [1.73, 15.43, 9.08], [0.75, 17.9, 9.07], [4.11, 15.45, 9.95], [3.15, 17.85, 10.02], [0.7, 18.86, 11.42], [1.68, 16.35, 11.49], [3.23, 18.79, 12.4], [4.19, 16.42, 12.37], [1.72, 15.36, 13.9], [0.84, 17.87, 14.06], [4.17, 15.37, 14.59], [3.28, 17.76, 14.86], [4.79, 18.91, 17.04], [4.72, 16.47, 16.98], [2.18, 19.53, 16.28], [2.32, 17.18, 17.79], [3.27, 16.34, 29.09], [4.54, 0.83, 29.16], [0.96, 18.15, 28.55], [3.34, 18.78, 27.35], [4.66, 16.5, 26.97], [0.97, 1.14, 26.68], [0.97, 18.2, 25.41], [3.42, 17.46, 25.06], [3.48, 0.53, 24.7], [0.94, 1.16, 23.46], [2.22, 18.44, 23.11], [4.66, 17.71, 22.74], [3.45, 0.56, 21.51], [1.0, 19.39, 21.18], [2.31, 17.12, 20.84], [4.69, 17.73, 19.6], [4.68, 0.81, 19.16], [2.26, 0.06, 18.97], [4.49, 11.45, 29.09], [0.87, 15.5, 29.16], [2.18, 13.26, 28.55], [4.57, 13.89, 27.35], [0.99, 11.62, 26.97], [2.19, 15.8, 26.68], [2.2, 13.31, 25.41], [4.64, 12.57, 25.06], [4.7, 15.2, 24.7], [2.17, 15.82, 23.44], [3.45, 13.56, 23.08], [1.0, 12.83, 22.73], [4.71, 15.23, 21.48], [2.24, 14.49, 21.13], [3.58, 12.24, 20.78], [1.04, 12.92, 19.39], [1.13, 15.51, 19.13], [3.59, 14.71, 18.93], [0.82, 6.56, 29.09], [2.1, 10.61, 29.16], [3.4, 8.37, 28.55], [0.9, 9.0, 27.35], [2.21, 6.73, 26.97], [3.42, 10.92, 26.68], [3.42, 8.42, 25.41], [0.97, 7.69, 25.06], [1.03, 10.31, 24.7], [3.39, 10.95, 23.43], [4.65, 8.68, 23.09], [2.21, 7.95, 22.73], [1.01, 10.36, 21.49], [3.44, 9.62, 21.13], [4.74, 7.38, 20.82], [2.17, 8.02, 19.45], [2.29, 10.63, 19.18], [4.78, 9.81, 18.93], [2.05, 1.67, 29.09], [3.32, 5.72, 29.16], [4.63, 3.48, 28.55], [2.12, 4.11, 27.35], [3.44, 1.84, 26.97], [4.64, 6.03, 26.68], [4.64, 3.53, 25.41], [2.2, 2.8, 25.06], [2.26, 5.42, 24.7], [4.6, 6.06, 23.45], [0.99, 3.78, 23.11], [3.43, 3.06, 22.75], [2.22, 5.46, 21.52], [4.67, 4.75, 21.18], [1.05, 2.45, 20.84], [3.43, 3.12, 19.65], [3.46, 5.71, 19.24], [1.06, 4.98, 18.93]], "relaxed_positions_A": [[0.78, 4.26, 6.74], [1.67, 1.85, 6.68], [3.24, 4.17, 7.37], [4.15, 1.75, 7.58], [1.73, 0.76, 9.08], [0.75, 3.23, 9.07], [4.11, 0.78, 9.95], [3.15, 3.18, 10.02], [0.7, 4.19, 11.42], [1.68, 1.68, 11.49], [3.2, 4.15, 12.36], [4.22, 1.75, 12.44], [1.83, 0.71, 13.9], [0.84, 3.19, 13.98], [4.33, 0.82, 14.85], [3.22, 3.24, 14.78], [0.68, 4.37, 16.3], [1.31, 2.48, 18.01], [3.17, 4.38, 17.09], [3.75, 1.92, 17.16], [0.78, 9.15, 6.74], [1.67, 6.74, 6.68], [3.24, 9.06, 7.37], [4.15, 6.64, 7.58], [1.73, 5.65, 9.08], [0.75, 8.12, 9.07], [4.11, 5.67, 9.95], [3.15, 8.07, 10.02], [0.7, 9.08, 11.42], [1.68, 6.57, 11.49], [3.18, 9.04, 12.38], [4.18, 6.66, 12.41], [1.74, 5.63, 13.86], [0.75, 8.09, 13.93], [4.13, 5.73, 14.79], [3.13, 8.03, 14.87], [0.63, 9.22, 16.22], [1.84, 6.74, 16.7], [3.01, 9.29, 17.03], [4.5, 7.16, 17.76], [0.78, 14.04, 6.74], [1.67, 11.63, 6.68], [3.24, 13.95, 7.37], [4.15, 11.53, 7.58], [1.73, 10.54, 9.08], [0.75, 13.01, 9.07], [4.11, 10.56, 9.95], [3.15, 12.96, 10.02], [0.7, 13.97, 11.42], [1.68, 11.46, 11.49], [3.15, 13.89, 12.39], [4.14, 11.54, 12.42], [1.68, 10.5, 13.85], [0.61, 12.95, 14.0], [4.03, 10.62, 14.81], [2.87, 12.85, 15.02], [0.23, 13.96, 16.42], [1.15, 11.62, 16.84], [2.51, 14.83, 16.56], [3.57, 12.14, 17.8], [0.78, 18.93, 6.74], [1.67, 16.52, 6.68], [3.24, 18.84, 7.37], [4.15, 16.42, 7.58], [1.73, 15.43, 9.08], [0.75, 17.9, 9.07], [4.11, 15.45, 9.95], [3.15, 17.85, 10.02], [0.7, 18.86, 11.42], [1.68, 16.35, 11.49], [3.22, 18.82, 12.39], [4.21, 16.44, 12.39], [1.73, 15.35, 13.92], [0.87, 17.88, 14.01], [4.18, 15.37, 14.6], [3.3, 17.74, 14.88], [4.81, 18.92, 17.07], [4.69, 16.47, 17.03], [2.22, 19.54, 16.3], [2.31, 17.2, 17.79], [3.34, 16.34, 29.17], [4.61, 0.83, 29.24], [1.03, 18.15, 28.63], [3.42, 18.77, 27.43], [4.73, 16.5, 27.05], [1.04, 1.13, 26.76], [1.05, 18.2, 25.49], [3.49, 17.46, 25.14], [3.55, 0.52, 24.79], [1.04, 1.17, 23.5], [2.28, 18.45, 23.17], [4.73, 17.73, 22.83], [3.49, 0.56, 21.53], [1.03, 19.39, 21.22], [2.31, 17.12, 20.88], [4.7, 17.78, 19.61], [4.7, 0.83, 19.18], [2.28, 0.06, 19.0], [4.56, 11.45, 29.17], [0.94, 15.5, 29.24], [2.25, 13.26, 28.63], [4.64, 13.88, 27.43], [1.06, 11.61, 27.05], [2.26, 15.8, 26.76], [2.27, 13.31, 25.49], [4.71, 12.57, 25.14], [4.77, 15.19, 24.79], [2.26, 15.83, 23.48], [3.51, 13.56, 23.15], [1.06, 12.85, 22.83], [4.73, 15.22, 21.51], [2.26, 14.49, 21.18], [3.58, 12.25, 20.84], [1.05, 12.94, 19.44], [1.13, 15.51, 19.13], [3.59, 14.73, 18.98], [0.9, 6.56, 29.17], [2.17, 10.61, 29.24], [3.48, 8.37, 28.63], [0.97, 8.99, 27.43], [2.29, 6.72, 27.05], [3.49, 10.91, 26.76], [3.49, 8.42, 25.49], [1.04, 7.68, 25.14], [1.1, 10.3, 24.79], [3.49, 10.95, 23.48], [4.71, 8.68, 23.15], [2.26, 7.98, 22.82], [1.03, 10.36, 21.52], [3.45, 9.63, 21.17], [4.73, 7.38, 20.86], [2.18, 8.05, 19.49], [2.32, 10.66, 19.19], [4.81, 9.79, 18.98], [2.12, 1.67, 29.17], [3.39, 5.72, 29.24], [4.7, 3.48, 28.63], [2.19, 4.1, 27.43], [3.51, 1.83, 27.05], [4.71, 6.02, 26.76], [4.71, 3.53, 25.49], [2.27, 2.79, 25.14], [2.33, 5.41, 24.79], [4.7, 6.07, 23.49], [1.05, 3.79, 23.18], [3.5, 3.07, 22.84], [2.24, 5.45, 21.56], [4.69, 4.76, 21.24], [1.08, 2.46, 20.9], [3.48, 3.15, 19.67], [3.45, 5.74, 19.28], [1.05, 5.0, 18.98]], "largest_force_eV_per_A": 0.026}, "notes_on_the_results": {"warnings": ["The joined cell has rearranged, moving an atom of Pd in PdGa by 2.1 Å, and another search could end elsewhere.", "The crystals have begun to react or mix, and the values include that. These atoms have lost at least half of their shortest bonds to their own crystal, and are bonded to the other: 1 Ga of PdGa (from Pd to Si)."]}, "run_times": ["structure search with the learned potential PET-MAD and D3 (152 atoms): 382 s on 16 vCPUs (AMD EPYC).", "r²SCAN+rVV10 relaxation of a slab in our DFT code, 3 runs (72 to 152 atoms): 174 to 1,750 s each on 16 vCPUs (Intel Xeon).", "r²SCAN+rVV10 single point of a slab in our DFT code (152 atoms): 392 s on 60 vCPUs (AMD EPYC).", "r²SCAN+rVV10 single point of a slab in our DFT code, 2 runs (72 to 80 atoms): 136 to 338 s each on 16 vCPUs (Intel Xeon)."]}